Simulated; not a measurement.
{"formula": "BaNiC2", "space_group": "Amm2", "property": "electronic permittivity and Born charges", "method": {"name": "HSE06 perturbation theory, with the ions held, on the structure from r²SCAN", "program": "dft", "known_error": "In our tests of HSE06 on 19 crystals without moments, the electronic permittivity was typically 2% from the measured one, and at worst 35% too low."}, "notes": ["The indices and the reflectance, at normal incidence, hold well below the gap and above the vibrations, and the polarisability is by Clausius and Mossotti's relation. A single permittivity is a mean over directions, and the single index and the reflectance follow from the mean electronic permittivity. The principal indices are listed lowest first, and the birefringence is their spread.", "Tensors have x along a and y in the plane of a and b, and a Born tensor is that of the atom at its site's listed position, with a row for each direction of the field.", "The structure's stability wasn't tested in HSE06.", "The remaining notes are on the crystal's structure and ground state.", "In an intermetallic compound, boride, carbide or silicide of a transition metal, the gap in r²SCAN can be too wide as well as too narrow."], "caution": "Some of these results are doubtful; see the notes after them.", "structure": {"cell": {"a": 4.395, "b": 4.628, "c": 6.192}, "sites": [["Ba", "2a", 0, 0, 0], ["Ni", "2b", 0.5, 0, 0.3761], ["C", "4e", 0.5, 0.1431, 0.6822]], "relaxed_in": "r²SCAN", "starting_structure": "a calculated one from the Alexandria database"}, "values": {"electronic_permittivity": 9.03, "refractive_index": 3.01, "principal_refractive_indices": [2.667, 2.935, 3.371], "birefringence": 0.704, "reflectance_below_the_gap": 0.251, "electronic_polarisability_Å3_per_formula_unit": 10.9, "electronic_permittivity_tensor": [[7.11, 0, 0], [0, 8.61, 0], [0, 0, 11.4]], "born_charges_e": [{"site": "Ba", "mean": 2.93, "tensor": [[4.07, 0, 0], [0, 2.42, 0], [0, 0, 2.3]]}, {"site": "Ni", "mean": -1.76, "tensor": [[-1.5, 0, 0], [0, -1.36, 0], [0, 0, -2.42]]}, {"site": "C", "mean": -0.59, "tensor": [[-1.29, 0, 0], [0, -0.53, 0.47], [0, -1.15, 0.06]]}]}, "ground_state": {"method": "r²SCAN", "program": "dft", "energy_above_hull_meV_per_atom": 51, "magnetic_order": "none"}, "notes_on_the_results": {"notes": ["Where the gap without exact exchange is narrow or closed, as it is here, HSE06's electronic permittivity can be far off.", "The remaining notes are on the crystal's structure and ground state.", "Another structure of this formula, one from our own calculations in space group P4/nmm, lies 22 meV per atom below the crystal."]}, "run_times": {"this_property": ["HSE06 single point (4 atoms, 128 k-points): 9 s on 16 vCPUs (AMD EPYC).", "HSE06 DFPT permittivity and Born charges with their ground state (4 atoms, 128 k-points, 512-point k-mesh for the field's response in a reduced basis, 1,024-point k-mesh for the sum of the electric susceptibility, 3×3×3 k-mesh for the exact exchange in that response): 7.0 min on 16 vCPUs (AMD EPYC).", "Together these used 1.9 vCPU-hours."]}}